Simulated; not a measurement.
{"formula": "VFeRhZn", "space_group": "F-43m", "property": "magnetic ground state among collinear orders", "method": {"name": "r²SCAN", "program": "dft", "known_error": "On metals of V to Ni other than oxides and halides in our tests, it told rightly whether a magnet has a net moment or is an antiferromagnet in 82 of 96, made strong magnets' net moments 14% too large on average, and gave moments to 13 of 22 that have no magnetic order. Its competing phases and elements may have used any of our builds. Put on one zero, their energies agreed within 0.13 meV per atom in nine of ten, but about one magnetic run in fifty ended in another state."}, "notes": ["The moments are spins alone, and a site's is that within a sphere whose radius is about 0.4 of its atom's shortest bond.", "r²SCAN puts the magnetic metals Cr, Fe and Co too low in energy beside many of their compounds, so one that has been made can seem unstable, most of all where that element is among its competing phases.", "Plain r²SCAN's moments in the antiferromagnetic metals that we tested were about right where the measured ones are large, but 1 to 2 μB too high where those are about 2 μB or less. Plain r²SCAN also gives moments, small or large, to many metals that have no magnetic order."], "caution": "Some of these results are doubtful; see the notes after them.", "structure": {"cell": {"a": 5.893}, "sites": [["V", "4a", 0, 0, 0], ["Fe", "4c", 0.25, 0.25, 0.25], ["Rh", "4d", 0.75, 0.75, 0.75], ["Zn", "4b", 0.5, 0.5, 0.5]], "relaxed_in": "r²SCAN", "starting_structure": "a calculated one from the Open Quantum Materials Database"}, "values": {"magnetic_order": "antiferromagnetic", "kind_of_order_is_decided_in_this_method": true, "net_moment_μB_per_formula_unit": 0.0, "site_moments_μB": {"Fe": [2.36, -2.36]}, "list_of_orders": [{"order": "the ground state's order (spins opposed in 2/3 of the Fe–Fe pairs at 4.18 Å and 1/3 at 5.91 Å)", "energy_meV_per_magnetic_atom": -37}, {"order": "spins opposed in 2/3 of the Fe–Fe pairs at 4.18 Å and none at 5.91 Å", "energy_meV_per_magnetic_atom": -34}, {"order": "spins opposed in 3/4 of the Fe–V pairs at 2.56 Å, half of the Fe–Fe pairs at 4.18 Å and all at 5.91 Å (0.5 μB on V)", "energy_meV_per_magnetic_atom": -28}, {"order": "Fe opposed to V (spins opposed in all of the Fe–V pairs at 2.56 Å, none of the Fe–Fe pairs at 4.18 Å and none at 5.91 Å) (1.1 μB on V)", "energy_meV_per_magnetic_atom": 0}]}, "ground_state": {"method": "r²SCAN", "program": "dft", "energy_above_hull_meV_per_atom": 116}, "notes_on_the_results": {"notes": ["By their coarse meshes of k-points, the list's energies can be several meV off.", "Spins are opposed in 2/3 of the Fe–Fe pairs at 4.17 Å and in 1/3 at 5.89 Å.", "This is the lowest state found from 17 collinear starts. The list's distances and energies, per Fe, are from rougher runs with fewer k-points, on the structure relaxed from parallel spins. With the two compared states relaxed and with the full k-points, this state lies 53 meV per Fe below the state that parallel spins led to. Some spins of a parallel start turned over by themselves, so there is no relaxed parallel state to compare with. The list leaves out further states, from −17.9 up.", "In its magnetic order, a distortion strains the crystal by up to 1.2%, which is averaged out in the structure that is given."]}}